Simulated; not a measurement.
{"formula": "Sr11In3Ga4", "space_group": "Fm-3m", "property": "magnetic moments under pressure", "method": {"name": "r²SCAN, from cells of slightly less and more volume with the shape and atoms relaxed, at 0 K", "program": "dft", "known_error": "In our tests of r²SCAN on three strongly magnetic metals, the net moment's fall with pressure was within 12% of the measured one in two of them, but three times too small in YFe₂, and in 29 crystals whose d ln m/d ln V was 1 or more, another meta-GGA found no magnetic order in half, and typically differed by a factor of two in the rest."}, "caution": "Some of these results are doubtful; see the notes after them.", "values": {"log_moment_slope_with_log_volume": 1.52, "hydrostatic_bulk_modulus_GPa": 26.4}, "structure": {"cell": {"a": 17.367}, "sites": [["Sr", "4a", 0, 0, 0], ["Sr", "4b", 0.5, 0.5, 0.5], ["Sr", "32f", 0.3667, 0.3667, 0.3667], ["Sr", "48h", 0, 0.1693, 0.1693], ["In", "24e", 0.2809, 0, 0], ["Ga", "32f", 0.1947, 0.1947, 0.1947]], "relaxed_in": "r²SCAN", "starting_structure": "a calculated one from the Materials Project"}, "ground_state": {"method": "r²SCAN", "program": "dft", "energy_above_hull_meV_per_atom": 5, "magnetic_order": "antiferromagnetic"}, "notes_on_the_results": {"notes": ["With 2% less and more volume (steps of 0.02 in ln V), and the shape and atoms relaxed, in the same magnetic order, the pressure changes by +0.55 and −0.51 GPa, which is a bulk modulus of 26.4 GPa.", "The integral of the spin density's size, which is 0.16 μB per atom, changes by −3.01% when squeezed and by +3.06% when stretched, so d ln m/d ln V is 1.52.", "Its elastic constants didn't settle whether the structure is mechanically stable, and these results are for it with its symmetry kept.", "The remaining notes are on the crystal's structure and ground state.", "DFT often gives a metal weak moments that the real one lacks, so this one's may not be real."]}, "run_times": {"this_property": ["r²SCAN relaxation in a fixed cell, 5 runs (72 atoms, 36 k-points, spin-polarised): from 5.7 min (1 step) to 9.6 min (3 steps) on 16 vCPUs (AMD EPYC), summing to 40 min."]}}